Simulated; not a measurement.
{"formula": "YScAs2", "space_group": "P4/mmm", "property": "optical response and colour of a metal", "method": {"name": "r²SCAN", "program": "dft", "known_error": "In our tests on 21 metals, its reflectance near 633 nm missed the measured one by 4 percentage points in the median, but by 19 to 28 in copper, TiN and AuAl₂, and in an earlier test by 38 in VN."}, "notes": ["The spectrum is that of independent particles, without local fields or spin–orbit coupling. The free electrons' damping isn't calculated, but taken as 0.1 eV. The transitions between bands are smeared by 0.1 eV, and their lifetimes, which would smooth peaks and dips, are left out.", "A reflectance is a flat surface's at normal incidence, and the colour is that of its mirror reflection in daylight. They and ε are means over polarisations. The film is free-standing and has that mean ε, and the sunlight is AM1.5G. The sphere is far smaller than the wavelength, and a value for a range is a mean over photon energy.", "The lowest plasmon is taken as the first energy at which ε₁ rises through zero with an ε₂ under 2, or under 5 if that zero is sharp. The strongest peak of energy loss can lie far higher. Over 8 eV ε₁ often grazes zero, so the plasmon can be many eV wide, and another zero could have counted. Its energy hasn't been tested against measurement."], "structure": {"cell": {"a": 4.009, "c": 5.663}, "sites": [["Y", "1a", 0, 0, 0], ["Sc", "1d", 0.5, 0.5, 0.5], ["As", "1b", 0, 0, 0.5], ["As", "1c", 0.5, 0.5, 0]], "relaxed_in": "r²SCAN", "starting_structure": "a calculated one from the Alexandria database"}, "values": {"unscreened_plasma_energy_of_free_electrons_eV": 2.03, "least_unscreened_plasma_energy_over_polarisations_eV": 1.98, "polarisation_of_plasmon_and_onset": "none, as they are those of the mean ε", "lowest_plasmon_eV": 16.71, "interband_onset_eV": null, "reflectance_percent": {"450 nm": 39, "550 nm": 40, "633 nm": 41, "650 nm": 41}, "permittivity_at_633_nm": {"ε1": 8.5, "ε2": 13}, "interband_ε2": {"0.5 eV": 2.1, "0.75 eV": 0.52, "1 eV": 4.6, "1.25 eV": 15, "1.5 eV": 15, "2 eV": 13, "3 eV": 11, "5 eV": 7.7}, "colour_CIELAB": {"L*": 69, "a*": 1, "b*": 1, "C*": 1}, "sunlight_absorbed_by_an_opaque_piece_percent": 60, "daylight_through_a_10_nm_film_percent": 34, "width_of_hyperbolic_range_eV": 0.0, "absorption_of_a_small_sphere_in_water_um2_per_um3": {"400 to 700 nm": 13, "700 to 1350 nm": 3.8}, "mean_interband_ε2_from_800_to_2500_nm": 7.4}, "ground_state": {"method": "r²SCAN", "program": "dft", "energy_above_hull_meV_per_atom": 48, "magnetic_order": "none"}, "notes_on_the_results": {"notes": ["The free electrons' plasma energy is 2.03 eV (2.0 across c and 2.1 along c). The mean ε₁ first rises through zero at 0.55 eV, but with an ε₂ of 4.0 that is too damped to count as a plasmon. With such a loss a zero counts only if its width is under a fifth of its energy, and this one's width is 0.12 eV, which depends on the assumed damping. The lowest zero that is sharp, or has little loss, is the plasmon at 16.71 eV.", "Up to 8 eV, the mean ε₂ of the transitions between bands has local peaks of 15 at 1.4 eV and 9.7 at 5.4 eV. It is already over 1 at 0.3 eV, the lowest energy that is looked at, so no onset is given. But it falls under 1 higher up. Counting only energies below 5 eV, it stays there longest from 0.62 eV, and that stretch ends at 0.85 eV. A clear window, in which it stays under 1 just above the plasmon, is looked for only where the plasmon lies under 5 eV.", "Between 0.5 and 5 eV, a small sphere of it in water absorbs with its most prominent peak at 0.51 eV, where its cross-section for each volume is 11 μm² per μm³ and ε is −2.9 + 4.9i for the polarisation that absorbs most. By 5 eV that cross-section has risen further, to 41. The sphere's plasmon needs ε₁ near −3.5 and a small ε₂.", "From 5.48 eV to 5.66 eV, ε₁ is negative for one polarisation and positive for another. But to count as hyperbolic it has to be larger in size than ε₂ in both, and no such range is 0.05 eV wide. Within that stretch it comes nearest at 5.58 eV, where ε is 0.62 + 9.0i across c and −0.72 + 10i along c."]}, "run_times": {"this_property": ["r²SCAN single point with independent-particle optics (4 atoms, 640 k-points, 320-point k-mesh for the optics, 65 bands, k·p interpolation between the k-points): 37 s on 4 vCPUs (Intel Xeon)."]}}